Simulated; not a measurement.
{"reaction": "GaF3(NH3) → GaF3 + NH3", "what": "Loss of NH3 from amminetrifluorogallium as a neutral molecule, in the gas", "ligands": {"NH3": "ammine"}, "about": "Each species is calculated as one uncharged molecule in vacuum, in its lowest form found, whatever its form in a real solid, liquid or vapour. Molecules are chosen to fill series, and some have never been made.", "series": ["Loss of NH3 from MF3(NH3) as a neutral molecule, in the gas", "Loss of L from GaF3L as a neutral molecule, in the gas", "Loss of NH3 from Ga(NH3)Z3 as a neutral molecule, in the gas"], "method": {"program": "The DFT code, in Gaussian basis sets, with all electrons and scalar relativity (X2C).", "structures": "Shapes, conformers and spins were searched with the learned potential OrbMol-v2. The lowest few of each spin were then relaxed in PBE0-D3(BJ), which also gave the harmonic vibrations. That used x2c-TZVPPall on C and H, and the energies' basis on other atoms.", "energies": "Single points on those structures, each with a search for lower electronic states, in x2c-TZVPPall (quadruple zeta from K on) with added diffuse functions, and with no counterpoise correction. Open shells are unrestricted, and so is a singlet where that lowers it. Each species has the spin that is lowest in ωB97M-V, which is the main method. ωB97M(2) is a double hybrid.", "CCSD(T)": "On restricted Hartree–Fock orbitals, in x2c-TZVPPall, plus MP2's change on going to x2c-QZVPPall with added diffuse functions. Hf to Hg instead have cc-pwCVTZ-PP and cc-pwCVQZ-PP, with core potentials. The valence is correlated, with any shells just under it, and the rest is frozen. It isn't extrapolated to a complete basis.", "thermal_terms": "An ideal gas at 1 bar, of rigid rotors with PBE0-D3(BJ)'s unscaled harmonic vibrations. The entropy of modes under about 100 cm⁻¹ is damped by Grimme's formula. Only one conformer counts, so entropies and free energies of floppy molecules are rough. All the methods share these terms, and the spin–orbit shift.", "charges_and_bond_orders": "Intrinsic charges and spin populations come from the DFT code's own form of intrinsic atomic orbitals, and bond orders are Wiberg–Mayer indices in similar orbitals.", "spin_orbit_coupling": "Only degenerate radicals' first-order lowering is counted, from their PBE0 orbitals, or for a free atom from the DFT code's built-in PBE atom."}, "check_against_measurements": "On 25 measured binding enthalpies of neutral ligands (mostly CO on transition metals, and amines and ethers on group 13), ωB97M-V is off by a mean of 13 kJ/mol (12%), and misses the marks that were set beforehand. Its changes between like molecules are 52% off, and 23 of the 27 clear ones have the right sign. The other methods' mean errors are PBE0-D3(BJ) 14% (a miss), r²SCAN-D4 17% (a miss), ωB97M(2) 27% (a miss), CCSD(T) 9.9% on 18. CCSD(T)'s leaves out 2 cases with a free Cu atom or opposed spins, withheld by a rule made after this check showed that such values can be far off.", "check_of_the_search": "Of 139 random reactions that were searched again, with 2.5 times the effort and other random starts, 0 of 263 species and 2 of 32 saddles came out over 4 kJ/mol lower. The largest fall in a barrier was 41 kJ/mol (13%). The reaction enthalpies moved by a mean of 0.1 kJ/mol (0.04%). That leaves out 1 whose repeat hadn't ended.", "products_less_reactants": {"enthalpy_at_298_K_kJ_per_mol": {"ωB97M-V": 150.7, "PBE0-D3(BJ)": 151.4, "r²SCAN-D4": 155.2, "ωB97M(2)": 151.8, "CCSD(T)": 154.3}, "agreement": "The 5 values agree on its sign. They span 5 kJ/mol, or 3% of ωB97M-V's.", "its_parts_kJ_per_mol": {"ωB97M-V electronic energy": 160.2, "spin–orbit shift": 0.0, "PBE0-D3(BJ) zero-point energy": -12.3, "heating to 298 K": 2.8}, "PBE0-D3(BJ)_entropy_at_298_K_J_per_mol_K": 134, "ωB97M-V_Gibbs_energy_at_1_bar_kJ_per_mol": {"298 K": 111, "500 K": 83, "700 K": 56}, "D3(BJ)_dispersion's_part_of_PBE0's_value_kJ_per_mol": 5.2}, "the_broken_bond_in_PBE0-D3(BJ)": {"ligand": "NH3", "distances_Å": {"Ga–N": 2.042}, "bond_order": 0.44, "relaxed_force_constant_N_per_m": 137, "ligand's_intrinsic_charge_e": 0.28, "ligand's_Bader_charge_e": 0.17, "electronic_energy_to_part_the_unrelaxed_fragments_kJ_per_mol": 187, "their_relaxation_afterwards_kJ_per_mol": {"the rest": -26, "the ligand": -1}}, "ceilings_on_the_rate": {"method": "A rough ceiling, as no path was searched: the equilibrium constant, times the rate at which the two products would rejoin if every collision of hard spheres 5 Å across did so, and at most kT/h. A barrier to rejoining, a change of spin or the need to line up makes the real rate lower, perhaps by powers of ten. It's the forward rate alone, in the high-pressure limit, so a small molecule at a reactor's pressure can be far slower, and a surface far faster. The rates aren't checked against measurements, and an error of 10 kJ/mol changes one 8-fold at 300 °C. The methods share their entropies, whose error can be tenfold too, and isn't in the spread.", "200 °C": {"log10_of_the_rate_per_s": {"ωB97M-V": 0.4, "PBE0-D3(BJ)": 0.3, "r²SCAN-D4": -0.1, "ωB97M(2)": 0.3, "CCSD(T)": 0.0}, "spread_across_methods_in_powers_of_ten": 0.5, "in_ωB97M-V": {"set_by": "the products' parting", "ΔH_kJ_per_mol": 149, "log10_of_the_prefactor_of_exp(−ΔH/RT)_per_s": 16.9}}, "300 °C": {"log10_of_the_rate_per_s": {"ωB97M-V": 3.3, "PBE0-D3(BJ)": 3.2, "r²SCAN-D4": 2.9, "ωB97M(2)": 3.2, "CCSD(T)": 3.0}, "spread_across_methods_in_powers_of_ten": 0.4, "in_ωB97M-V": {"set_by": "the products' parting", "ΔH_kJ_per_mol": 148, "log10_of_the_prefactor_of_exp(−ΔH/RT)_per_s": 16.8}}, "400 °C": {"log10_of_the_rate_per_s": {"ωB97M-V": 5.3, "PBE0-D3(BJ)": 5.3, "r²SCAN-D4": 5.0, "ωB97M(2)": 5.2, "CCSD(T)": 5.0}, "spread_across_methods_in_powers_of_ten": 0.4, "in_ωB97M-V": {"set_by": "the products' parting", "ΔH_kJ_per_mol": 147, "log10_of_the_prefactor_of_exp(−ΔH/RT)_per_s": 16.7}}}, "species": [{"species": "GaF3(NH3)", "name": "amminetrifluorogallium", "formula": "H3F3GaN", "spin": "singlet", "starts_relaxed": {"by the learned potential": 32, "by DFT, until clearly higher": 4}, "in_PBE0-D3(BJ)": {"bonds_to_the_centre": [{"ligand": "F", "count": 3, "distances_Å": {"Ga–F": 1.748}, "bond_order": 0.65, "relaxed_force_constant_N_per_m": 391, "ligand's_intrinsic_charge_e": -0.59}, {"ligand": "NH3", "count": 1, "distances_Å": {"Ga–N": 2.042}, "bond_order": 0.44, "relaxed_force_constant_N_per_m": 137, "ligand's_intrinsic_charge_e": 0.28}], "angles_degrees": {"F–Ga–F": [117], "F–Ga–N": [100]}, "centre's_charge_e": {"intrinsic": 1.48, "Bader": 2.06}, "dipole_moment_D": 6.48, "highest_filled_level_eV": -10.45, "orbital_gap_eV": 9.12, "zero_point_energy_kJ_per_mol": 119.4, "entropy_at_298_K_J_per_mol_K": 351, "strongest_harmonic_infrared_bands_[cm⁻¹,km/mol]": [[218, 86], [705, 312], [1243, 189], [1653, 56], [3612, 130]], "atoms_Å": "Ga 0.000 0.000 0.000; F -0.195 -1.738 0.009; F -1.396 0.949 -0.459; F 1.051 0.683 1.219; N 1.162 0.234 -1.662; H 0.687 0.819 -2.342; H 2.044 0.671 -1.418; H 1.353 -0.667 -2.089"}}, {"species": "GaF3", "name": "gallium trifluoride", "formula": "F3Ga", "spin": "singlet", "starts_relaxed": {"by the learned potential": 16, "by DFT, until clearly higher": 3}, "in_PBE0-D3(BJ)": {"bonds_to_the_centre": [{"ligand": "F", "count": 3, "distances_Å": {"Ga–F": 1.715}, "bond_order": 0.74, "relaxed_force_constant_N_per_m": 473, "ligand's_intrinsic_charge_e": -0.54}], "angles_degrees": {"F–Ga–F": [120]}, "centre's_charge_e": {"intrinsic": 1.61, "Bader": 2.08}, "dipole_moment_D": 0.01, "highest_filled_level_eV": -11.87, "orbital_gap_eV": 9.35, "zero_point_energy_kJ_per_mol": 16.5, "entropy_at_298_K_J_per_mol_K": 292, "strongest_harmonic_infrared_bands_[cm⁻¹,km/mol]": [[185, 59], [200, 58], [757, 224]], "atoms_Å": "Ga 0.000 0.000 0.000; F 0.340 1.024 -1.333; F 1.216 -0.320 1.166; F -1.557 -0.701 0.165"}}, {"species": "NH3", "name": "ammonia", "formula": "H3N", "smiles": "N", "spin": "singlet"}], "run_times": ["search over shapes, conformers and spins, with the learned potential OrbMol-v2, 3 runs (4 to 8 atoms): 11 to 25 s each on 4 vCPUs (AMD EPYC).", "PBE0-D3(BJ) relaxations and vibrations, in the DFT code, 3 runs (4 to 8 atoms): 7 to 177 s each on 4 vCPUs (AMD EPYC).", "single points in four functionals, with PBE0's charges and bond orders, in the DFT code, 3 runs (4 to 8 atoms): 14 to 40 s each on 4 vCPUs (AMD EPYC).", "CCSD(T) in a triple-zeta basis, and MP2 in a quadruple-zeta one, in the DFT code, 2 runs (4 to 8 atoms): 7 to 44 s each on 8 vCPUs (AMD EPYC).", "CCSD(T) in a triple-zeta basis, and MP2 in a quadruple-zeta one, in the DFT code (4 atoms): 3 s on 4 vCPUs (AMD EPYC).", "PBE0-D3(BJ) single points of the two unrelaxed fragments, in the DFT code (4 atoms): 4 s on 4 vCPUs (AMD EPYC)."]}